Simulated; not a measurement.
{"formula": "Ag2BiO3", "space_group": "Pnn2", "property": "effective masses", "method": {"name": "r²SCAN without spin–orbit coupling or phonons, as the bare bands' conductivity masses, averaged over each edge's carriers at 300 K", "program": "The DFT code and BoltzTraP2 26.3.1", "known_error": "In our tests against HSE06 with spin–orbit coupling, r²SCAN's mean masses were 8% off for the electrons of 12 semiconductors and 13% off for the holes of nine, which were mostly too light."}, "notes": ["A carrier's mass is the harmonic mean over directions.", "The distance to the next band is the least at one k-point, among the states within 0.1 eV of the edge.", "Spin–orbit coupling on its heavy atoms can change the masses markedly.", "Coordinates of k are in the reciprocal axes of the conventional cell.", "The remaining notes are on the crystal's structure and ground state.", "r²SCAN puts Cu's and Ag's filled d levels too high, so such a compound's gap is typically 0.8 to 1.5 eV too narrow, and can close."], "structure": {"cell": {"a": 6.041, "b": 6.302, "c": 9.595}, "sites": [["Ag", "4c", 0.0278, 0.2532, 0], ["Ag", "4c", 0.2467, 0.0011, 0.2569], ["Bi", "2a", 0, 0, 0.6459], ["Bi", "2b", 0, 0.5, 0.3554], ["O", "4c", 0.1085, 0.7139, 0.5075], ["O", "4c", 0.1738, 0.6844, 0.1968], ["O", "4c", 0.1969, 0.8214, 0.8186]], "relaxed_in": "r²SCAN", "starting_structure": "a measured one from the Crystallography Open Database"}, "values": {"electron_mass_mₑ": 3.0, "electron_masses_by_direction_mₑ": {"along b": 1.7, "along a": 4.4, "along c": 5.0}, "electron_density_of_states_mass_mₑ": 3.8, "effective_density_of_conduction_states_at_300_K_per_cm3": 1.8e+20, "conduction_bottom_at": "zone-boundary point k = (0.5, 0.5, 0.5)", "distance_to_the_next_conduction_band_eV": 0.0, "hole_mass_mₑ": 1.3, "hole_masses_by_direction_mₑ": {"along b": 1.0, "along c": 1.2, "along a": 2.2}, "hole_density_of_states_mass_mₑ": 1.3, "effective_density_of_valence_states_at_300_K_per_cm3": 3.9e+19, "valence_top_at": "zone-boundary point k = (0.5, 0.5, 0.5)", "distance_to_the_next_valence_band_eV": 0.24}, "ground_state": {"method": "r²SCAN", "program": "dft", "energy_above_hull_meV_per_atom": 0, "magnetic_order": "none"}, "run_times": {"this_property": ["r²SCAN single point with band energies, 6 runs (24 atoms, 24 k-points): from 18 s (bands at 36 k-points) to 64 s (bands at 320 k-points) on 16 vCPUs (AMD EPYC), summing to 4.5 min.", "BoltzTraP2, band interpolation and Boltzmann transport (24 atoms, 6 bands, 488 irreducible k-points): 10 s on 4 vCPUs (AMD EPYC).", "Together these used 73 vCPU-minutes."]}}